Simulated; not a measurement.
{"formula": "TiGaGe", "space_group": "Cmcm", "property": "Bader charges", "method": {"name": "r²SCAN, with Bader's analysis of the density", "program": "our DFT code", "known_error": "In our tests on over 100 crystals, our DFT code's and VASP's mean charges of an element differed by 0.01 e in the median, and by about 0.3 e at most, in perchlorates, where our DFT code's match a calculation with all the electrons."}, "notes": ["A Bader charge is not an oxidation state: in a salt it's usually smaller, and in an alloy it also counts how the atoms share the space.", "Our own script averages the atoms' charges, and gives any maximum of the density on a bond between two like atoms of a non-metal or metalloid to those atoms.", "Electrons between the atoms, as in an electride, count as an atom's unless the density has a maximum there."], "values": {"mean_charges_e": {"Ti": 1.25, "Ga": -0.32, "Ge": -0.93}, "mean_basin_volumes_Å3": {"Ti": 10.9, "Ga": 16.9, "Ge": 19.7}}, "structure": {"cell": {"a": 3.688, "b": 14.013, "c": 3.674}, "sites": [["Ti", "4c", 0, 0.0946, 0.25], ["Ga", "4c", 0, 0.7527, 0.25], ["Ge", "4c", 0, 0.4315, 0.25]], "relaxed_in": "r²SCAN", "starting_structure": "a calculated one from the Alexandria database"}, "ground_state": {"method": "r²SCAN", "program": "our DFT code", "energy_above_hull_meV_per_atom": 17, "magnetic_order": "none"}, "run_times": {"this_property": ["Our DFT code, r²SCAN single point with Bader charges (6 atoms, 896 k-points): 25 s on 4 vCPUs (AMD EPYC)."]}}